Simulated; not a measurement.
{"formula": "KCoHfS3", "space_group": "P2_1/m", "property": "refractive index and optical absorption", "method": {"name": "r²SCAN by independent particles, moved to HSE06's gap, without excitons, local fields, phonons or spin–orbit coupling", "program": "dft", "known_error": "We have no test on magnets, and in our tests on 54 other crystals with direct gaps over 1.2 eV, it missed the refractive index measured below the gap by 3% on average."}, "notes": ["In a magnet one shift for all transitions is crude, and those within an ion's own shell, which colour many such crystals, are missing.", "HSE06 can open a false gap in a magnetic chalcogenide, pnictide or intermetallic compound of V, Cr, Fe, Co or Ni that is really a metal, or make a real gap far too wide: in one of our tests three times the measured one.", "The onsets share the error of HSE06's gap. In our tests on 44 magnetic insulators of 3d metals, HSE06 missed the measured gap, mostly an edge of absorption, by 0.7 eV on average, and was usually too wide.", "Coordinates of k are in the reciprocal axes of the conventional cell.", "The remaining notes are on the crystal's structure and ground state.", "r²SCAN's large moments can open a gap in a chalcogenide or pnictide of Fe, Co or Ni that is really a metal, as FeSe is, though a real gap may also be over twice as wide.", "r²SCAN can choose the wrong magnetic order, or give one to a crystal that really has none."], "values": {"refractive_index_at_long_wavelengths": 2.63, "electronic_permittivity": 6.93, "refractive_index_at_589_nm": 2.68, "refractive_index_at_589_nm_by_polarisation": {"at 6° from a": 2.38, "nearly perpendicular to the ab plane": 2.6, "along b": 3.03}, "birefringence_at_long_wavelengths": 0.59, "birefringence_at_589_nm": 0.647, "abbe_number": null, "onset_of_direct_absorption_at_1_per_μm_eV": 1.35, "onset_above_band_gap_eV": 0.12, "onset_of_direct_absorption_at_10_per_μm_eV": 1.94, "direct_absorption_at_589_nm_per_μm": 7.5, "efficiency_of_an_ideal_solar_cell_0.5_μm_thick_by_direct_absorption_percent": 29.2}, "structure": {"cell": {"a": 8.479, "b": 3.684, "c": 9.124, "beta": 111.72}, "sites": [["K", "2e", 0.223, 0.25, 0.248], ["Co", "2e", 0.08, 0.25, 0.6032], ["Hf", "2e", 0.6872, 0.25, 0.1642], ["S", "2e", 0.1183, 0.25, 0.8642], ["S", "2e", 0.5333, 0.25, 0.854], ["S", "2e", 0.7853, 0.25, 0.4584]], "relaxed_in": "r²SCAN", "starting_structure": "a calculated one from the Alexandria database"}, "ground_state": {"method": "r²SCAN", "program": "dft", "energy_above_hull_meV_per_atom": 0, "magnetic_order": "antiferromagnetic"}, "notes_on_the_results": {"notes": ["Every transition is moved up by 0.55 eV, which makes the least direct gap 1.34 eV, as in HSE06. The band gap in HSE06 is 1.24 eV, and without phonons nothing is absorbed between the two.", "The transition across r²SCAN's least direct gap, at the zone-boundary point k = (0, 0, 0.5), is weak: its Kane energy 2|p|²/m is 0.12 eV, as a mean over polarisations. The first transition at that point whose mean Kane energy is 1 eV or more lies 1.91 eV higher.", "Some polarisation reaches 1 per μm at 1.34 eV, and at 1.74 eV all of them do, a spread of 0.40 eV. The first polarisation lies at 53° from c and the last at 32° from a, 89° apart.", "Up to 8 eV, the mean ε₂, smoothed by 0.1 eV, has peaks of 2.7 at 2.0 eV, 4.9 at 3.3 eV, 5.8 at 4.1 eV and 6.6 at 7.0 eV.", "Light of 589 nm lies above the direct gap, so the index there is the real part of a complex one, which we haven't tested and which can change fast with the wavelength. The mean index doesn't rise from 656 nm to 486, where it is 2.98 and 2.88, so it has no Abbe number.", "Sunlight (AM1.5G) offers 38.2 mA/cm² above the band gap of 1.24 eV, of which a film 500 nm thick on a mirror, with no reflection at its front, absorbs 33.8 by direct transitions. With only the radiative loss of a perfect absorber with that gap, a film's efficiency would be 29.2%.", "The remaining notes are on the crystal's structure and ground state.", "Against the structure on which the magnetic orders were first compared, the lowest one's relaxation shifts atoms by up to 0.09 Å."]}, "run_times": {"this_property": ["HSE06 single point with band energies (12 atoms, 36 k-points, bands at 6 k-points, spin-polarised): 70 s on 16 vCPUs (Intel Xeon).", "r²SCAN single point with independent-particle optics (12 atoms, 144 k-points, 72-point k-mesh for the optics, 140 bands, k·p interpolation between the k-points, spin-polarised): 73 s on 16 vCPUs (Intel Xeon).", "r²SCAN single point with independent-particle optics (12 atoms, 144 k-points, 1 k-point for the optics, 38 empty bands, spin-polarised): 88 s on 16 vCPUs (Intel Xeon).", "Together these used 62 vCPU-minutes."]}}